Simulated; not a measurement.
{"formula": "Pb4(CO3)Cl6·H2O", "space_group": "P2_1/m", "property": "refractive index and optical absorption", "method": {"name": "r²SCAN with spin–orbit coupling, by independent particles, with the shift that would give HSE06's gap without the coupling, and without excitons, local fields or phonons", "program": "dft", "known_error": "In our tests it missed 15 measured gaps of compounds of Tl, Pb or Bi by 0.4 eV on average, mostly too low, and eight refractive indices were 4% too high."}, "notes": ["Each transition is smeared by 0.1 eV, which limits how well an onset is placed.", "In our tests on five halides of Tl or Pb, HSE06's gap with the coupling was 0.4 to 1.0 eV narrower than the measured one.", "The remaining notes are on the crystal's structure and ground state.", "The gap in r²SCAN+rVV10 is typically 20 to 30% too narrow, by our tests.", "With spin–orbit coupling a gap in r²SCAN+rVV10 is usually too narrow, so it needn't be nearer the real one than the gap without."], "structure": {"cell": {"a": 4.176, "b": 9.162, "c": 16.496, "beta": 91.68}, "sites": [["Pb", "2e", 0.2406, 0.25, 0.4631], ["Pb", "2e", 0.2498, 0.25, 0.9856], ["Pb", "4f", 0.3065, 0.5119, 0.7675], ["H", "4f", 0.258, 0.6667, 0.3976], ["C", "2e", 0.9097, 0.25, 0.7446], ["O", "2e", 0.173, 0.25, 0.7883], ["O", "2e", 0.7466, 0.25, 0.5655], ["O", "4f", 0.2094, 0.6273, 0.2788], ["Cl", "2e", 0.2143, 0.25, 0.2821], ["Cl", "2e", 0.7576, 0.25, 0.1043], ["Cl", "4f", 0.2606, 0.5495, 0.0863], ["Cl", "4f", 0.2666, 0.5296, 0.5869]], "relaxed_in": "r²SCAN+rVV10", "starting_structure": "a measured one from the Crystallography Open Database"}, "values": {"refractive_index_at_long_wavelengths": 2.15, "electronic_permittivity": 4.62, "refractive_index_at_589_nm": 2.23, "refractive_index_at_589_nm_by_polarisation": {"at 38° from c": 2.19, "along b": 2.24, "at 40° from a": 2.27}, "birefringence_at_long_wavelengths": 0.074, "birefringence_at_589_nm": 0.083, "abbe_number": 19, "onset_of_direct_absorption_at_1_per_μm_eV": 4.09, "onset_above_band_gap_eV": 0.11, "onset_of_direct_absorption_at_10_per_μm_eV": 4.4, "direct_absorption_at_589_nm_per_μm": 0, "efficiency_of_an_ideal_solar_cell_0.5_μm_thick_by_direct_absorption_percent": 0.0}, "ground_state": {"method": "r²SCAN+rVV10", "program": "dft", "energy_above_hull_meV_per_atom": 0, "magnetic_order": "none"}, "notes_on_the_results": {"notes": ["Every transition is moved up by 0.57 eV, which without the coupling would make the least direct gap 4.70 eV, as in HSE06. The coupling narrows r²SCAN's least direct gap by 0.69 eV, to 3.44 eV, which the shift makes 4.01 eV. It narrows r²SCAN's band gap by 0.57 eV, and the same change turns the 4.55 eV in HSE06 into 3.98 eV.", "Some polarisation reaches 1 per μm at 4.03 eV, and at 4.20 eV all of them do, a spread of 0.17 eV. The first polarisation lies along c and the last along a, 87° apart.", "Up to 11 eV, the mean ε₂, smoothed, has peaks of 7.1 at 5.4 eV and 6.5 at 7.3 eV.", "Without the coupling, by the same functional and shift, absorption would reach 1 per μm at 4.73 eV, which is 0.18 eV above its band gap of 4.55 eV; the spread between polarisations would be 0.28 eV; the index at 589 nm would be 2.17; the Abbe number would be 23.6; a film's efficiency would be 0.0%."]}, "run_times": {"this_property": ["r²SCAN single point (34 atoms, 16 k-points): 16 s on 4 vCPUs (AMD EPYC).", "r²SCAN single point (34 atoms, 64 k-points): 19 s on 16 vCPUs (AMD EPYC).", "r²SCAN single point with band energies, 3 runs (34 atoms, 16 k-points): from 16 s (bands at 19 k-points) to 23 s (bands at 54 k-points) on 16 vCPUs (AMD EPYC), summing to 55 s.", "HSE06 single point with band energies (34 atoms, 10 k-points, bands at 11 k-points): 71 s on 16 vCPUs (AMD EPYC).", "r²SCAN+SOC single point with band energies (34 atoms, 16 k-points, with a search for the band edges over many further k-points): 51 s on 16 vCPUs (AMD EPYC).", "r²SCAN+SOC single point with independent-particle optics (34 atoms, 32 k-points, 256-point k-mesh for the optics, 248 empty bands): 62 min on 32 vCPUs (AMD EPYC).", "r²SCAN single point with independent-particle optics, 2 runs (34 atoms, 124 empty bands): 3.8 min (32 k-points, 256-point k-mesh for the optics) and 6.5 min (36 k-points) on 16 vCPUs (AMD EPYC).", "Together these used 37 vCPU-hours."]}}